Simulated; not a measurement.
{"formula": "Hf3SiN", "space_group": "Cmcm", "property": "orbital make-up of the electronic states", "method": {"name": "r²SCAN, with Löwdin's projections of the states", "program": "our DFT code", "known_error": "In our tests on 61 crystals, our DFT code and VASP agreed within 0.05 eV on a centre and 1 point on a share nine times in ten, but another choice of orbitals often changes a share by 10 to 60% of itself, and typically moves a centre by 0.1 eV, or by 0.3 for an early metal's d and 0.7 for a metal's p."}, "notes": ["Our DFT code projects the states on free atoms' orbitals, made orthogonal by Löwdin's method, and our own script averages over energy, so counts and shares are approximate.", "A shell's centre is the mean energy of the middle 80% of its filled states, over all its element's atoms, and its marks are the means around their 10% and 90% points. Its count includes its share of the bonds, so a formally empty shell has one too.", "What a shell has below the lowest energy that is counted, as in the 2s bands of N, O and F, is left out, so its count can be short.", "Energies are from the Fermi level, and states are counted down to −12 eV. A shell may have gaps between its marks, so its centre is a mean and needn't be a level. Weight in a distant band can pull a mark far out, and the centre too.", "Densities of states are of both spins, and are converged to about 5%, except beside narrow peaks and in dips. Those at the Fermi level are averaged over about 0.1 eV, so beside a steep edge they take in its tail.", "The rest of the states lies in shells that aren't named, such as most elements' outer s, or in no orbital, as between the atoms. Most metals' empty p shells aren't projected on, so their neighbours' counts and shares take in part of that weight.", "These states are calculated without spin–orbit coupling, which would split Hf 5d."], "values": {"filled_shells": {"Hf 5d": {"electrons_per_atom": 2.9, "centre_eV": -2.53, "lower_mark_eV": -6.4, "upper_mark_eV": -0.4}, "Si 3p": {"electrons_per_atom": 3.0, "centre_eV": -3.13, "lower_mark_eV": -5.3, "upper_mark_eV": -1.3}, "N 2p": {"electrons_per_atom": 4.1, "centre_eV": -5.17, "lower_mark_eV": -6.4, "upper_mark_eV": -3.4}}, "states_at_the_fermi_level_per_eV_per_atom": 0.4, "mean_states_per_eV_per_atom_in_ranges_from_the_fermi_level": {"−1.5 to 0 eV": 0.59, "−0.3 to 0 eV": 0.44, "0 to 0.3 eV": 0.3, "0 to 1.5 eV": 0.37}, "shares_at_the_fermi_level_percent": {"Hf 5d": 83, "Si 3p": 8, "N 2p": 3, "the rest": 6}, "states_at_the_fermi_level_per_eV_per_atom_of_its_element": {"Hf 5d": 0.55, "Si 3p": 0.15, "N 2p": 0.06}}, "structure": {"cell": {"a": 3.405, "b": 10.983, "c": 8.46}, "sites": [["Hf", "4c", 0, 0.0579, 0.25], ["Hf", "8f", 0, 0.3674, 0.054], ["Si", "4c", 0, 0.7453, 0.25], ["N", "4a", 0, 0, 0]], "relaxed_in": "r²SCAN", "starting_structure": "a calculated one, made by putting other elements into a structure from the Materials Project or the Crystallography Open Database and relaxing it with the learned potential PET-OMat"}, "ground_state": {"method": "r²SCAN", "program": "our DFT code", "energy_above_hull_meV_per_atom": 0, "magnetic_order": "none"}, "notes_on_the_results": {"notes": ["Within 1.5 eV of the Fermi level the density of states, per eV and atom and averaged over about 0.1 eV, is highest (0.80) at the lower end of that range. Within 1.5 eV of the Fermi level it is lowest (0.24) at +0.35 eV."]}, "run_times": {"this_property": ["Our DFT code, r²SCAN single point with density of states (10 atoms, 605 k-points, 3,200-point k-mesh for the density of states): 48 s on 16 vCPUs (AMD EPYC)."]}}